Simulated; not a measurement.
{"formula": "ZnInPS", "space_group": "R3m", "property": "electronic permittivity and Born charges", "method": {"name": "HSE06 perturbation theory, with the ions held, on the structure from r²SCAN", "program": "dft", "known_error": "In our tests of HSE06 on 19 crystals without moments, the electronic permittivity was typically 2% from the measured one, and at worst 35% too low."}, "notes": ["The indices and the reflectance, at normal incidence, hold well below the gap and above the vibrations, and the polarisability is by Clausius and Mossotti's relation. A single permittivity is a mean over directions, and the single index and the reflectance follow from the mean electronic permittivity. The principal indices are listed lowest first, and the birefringence is their spread.", "Tensors have x along a and y in the plane of a and b, and a Born tensor is that of the atom at its site's listed position, with a row for each direction of the field.", "The structure's stability wasn't tested in HSE06.", "The remaining notes are on the crystal's structure and ground state.", "The gap in r²SCAN is typically 20 to 30% too narrow, by our tests."], "caution": "Some of these results are doubtful; see the notes after them.", "values": {"electronic_permittivity": 6.88, "refractive_index": 2.62, "principal_refractive_indices": [2.584, 2.642, 2.642], "birefringence": 0.058, "reflectance_below_the_gap": 0.201, "electronic_polarisability_Å3_per_formula_unit": 14.5, "electronic_permittivity_tensor": [[6.98, 0, 0], [0, 6.98, 0], [0, 0, 6.68]], "born_charges_e": [{"site": "Zn", "mean": 2.08, "tensor": [[2.06, 0, 0], [0, 2.06, 0], [0, 0, 2.1]]}, {"site": "In", "mean": 2.55, "tensor": [[2.56, 0, 0], [0, 2.56, 0], [0, 0, 2.53]]}, {"site": "P", "mean": -2.22, "tensor": [[-2.36, 0, 0], [0, -2.36, 0], [0, 0, -1.94]]}, {"site": "S", "mean": -2.41, "tensor": [[-2.26, 0, 0], [0, -2.26, 0], [0, 0, -2.69]]}]}, "structure": {"cell": {"a": 4.033, "c": 19.538}, "sites": [["Zn", "3a", 0, 0, 0], ["In", "3a", 0, 0, 0.4977], ["P", "3a", 0, 0, 0.1196], ["S", "3a", 0, 0, 0.6279]], "relaxed_in": "r²SCAN", "starting_structure": "a calculated one from the Alexandria database"}, "ground_state": {"method": "r²SCAN", "program": "dft", "energy_above_hull_meV_per_atom": 67, "magnetic_order": "none"}, "notes_on_the_results": {"notes": ["Where the gap without exact exchange is narrow or closed, as it is here, HSE06's electronic permittivity can be far off."]}, "run_times": {"this_property": ["HSE06 single point (4 atoms, 108 k-points): 9 s on 16 vCPUs (AMD EPYC).", "HSE06 DFPT permittivity and Born charges with their ground state (4 atoms, 108 k-points, 864-point k-mesh for the field's response in a reduced basis, 2,048-point k-mesh for the sum of the electric susceptibility, 3×3×3 k-mesh for the exact exchange in that response): 5.3 min on 32 vCPUs (AMD EPYC).", "Together these used 2.8 vCPU-hours."]}}